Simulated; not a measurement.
{"formula": "AgSb2F11", "space_group": "I4/mcm", "property": "infrared spectrum", "method": {"name": "r²SCAN, from the harmonic vibrations at Γ and the Born charges", "program": "dft", "known_error": "In our tests of r²SCAN on 200 measured infrared and Raman lines of 41 crystals, half of the frequencies were within 1.6% and nine in ten within 7%, soft ones worst, but no intensity was compared with a measurement."}, "notes": ["By symmetry, the optical modes are 5A1g + 5B1g + 5B2g + 9Eg, seen in Raman spectra alone; 6A2u + 12Eu, seen in infrared spectra alone; and 3A1u + 6A2g + 6B1u + 3B2u, seen in neither.", "Only a few kinds of bond are examined in naming a mode's motion, so it may also stretch others.", "The lines are at their harmonic, transverse frequencies, and a negative one is imaginary. Stability away from Γ wasn't calculated. Intensities are areas, averaged over directions and for a mole of the formula as it's written. A relative one has the largest as 100, and is null where symmetry forbids the line. Brackets give the direction of the field that is absorbed. Only the main shares of the kinetic energy are given.", "The values leave out spin–orbit coupling.", "The remaining notes are on the crystal's structure and ground state.", "r²SCAN puts Cu's and Ag's filled d levels too high, so such a compound's gap is typically 1 to 2 eV too narrow, and can close.", "With spin–orbit coupling a gap in r²SCAN is usually too narrow, so it needn't be nearer the real one than the gap without."], "caution": "Some of these results are doubtful; see the notes after them.", "structure": {"cell": {"a": 9.122, "c": 10.527}, "sites": [["Ag", "4a", 0, 0, 0.25], ["Sb", "8h", 0.1594, 0.6594, 0], ["F", "4d", 0, 0.5, 0], ["F", "8h", 0.3032, 0.8032, 0], ["F", "32m", 0.0519, 0.2428, 0.3728]], "relaxed_in": "r²SCAN", "starting_structure": "a calculated one from the Alexandria database"}, "values": {"infrared_active_lines": 18, "strongest_line_cm-1": 655, "its_intensity_km_per_mol": 610, "total_intensity_km_per_mol": 2617, "highest_polar_longitudinal_frequency_cm-1": 709, "lines": [{"frequency_cm-1": -27, "symmetry": "B1u", "relative_intensity": null, "raman_active": false, "kinetic_energy": "F 100%", "motion": "bends Sb₂F₁₁ groups"}, {"frequency_cm-1": 30, "symmetry": "B1g", "relative_intensity": null, "raman_active": true, "kinetic_energy": "F 62%, Sb 38%", "motion": "turns Sb₂F₁₁ groups"}, {"frequency_cm-1": 47, "symmetry": "A2g", "relative_intensity": null, "raman_active": false, "kinetic_energy": "Ag 87%"}, {"frequency_cm-1": 49, "symmetry": "Eg", "relative_intensity": null, "raman_active": true, "kinetic_energy": "F 38%, Sb 31%, Ag 31%", "motion": "turns Sb₂F₁₁ groups"}, {"frequency_cm-1": 49, "symmetry": "B2u", "relative_intensity": null, "raman_active": false, "kinetic_energy": "F 100%", "motion": "bends Sb₂F₁₁ groups"}, {"frequency_cm-1": 55, "symmetry": "A2u (∥ c)", "relative_intensity": 5, "raman_active": false, "kinetic_energy": "Ag 79%"}, {"frequency_cm-1": 56, "symmetry": "Eg", "relative_intensity": null, "raman_active": true, "kinetic_energy": "F 60%, Ag 37%", "motion": "turns Sb₂F₁₁ groups"}, {"frequency_cm-1": 57, "symmetry": "Eu (⊥ c)", "relative_intensity": 6, "raman_active": false, "kinetic_energy": "Ag 40%, F 36%, Sb 25%"}, {"frequency_cm-1": 72, "symmetry": "Eg", "relative_intensity": null, "raman_active": true, "kinetic_energy": "F 67%, Ag 30%", "motion": "turns Sb₂F₁₁ groups"}, {"frequency_cm-1": 80, "symmetry": "B1u", "relative_intensity": null, "raman_active": false, "kinetic_energy": "Sb 54%, F 46%", "motion": "shifts Sb₂F₁₁ groups"}, {"frequency_cm-1": 82, "symmetry": "Eu (⊥ c)", "relative_intensity": 6, "raman_active": false, "kinetic_energy": "Ag 40%, F 33%, Sb 27%"}, {"frequency_cm-1": 87, "symmetry": "A2g", "relative_intensity": null, "raman_active": false, "kinetic_energy": "F 45%, Sb 43%"}, {"frequency_cm-1": 94, "symmetry": "A1u", "relative_intensity": null, "raman_active": false, "kinetic_energy": "F 100%", "motion": "bends Sb₂F₁₁ groups"}, {"frequency_cm-1": 100, "symmetry": "A2u (∥ c)", "relative_intensity": 0, "raman_active": false, "kinetic_energy": "F 98%", "motion": "bends Sb₂F₁₁ groups"}, {"frequency_cm-1": 102, "symmetry": "B1g", "relative_intensity": null, "raman_active": true, "kinetic_energy": "F 90%", "motion": "bends Sb₂F₁₁ groups"}, {"frequency_cm-1": 118, "symmetry": "Eu (⊥ c)", "relative_intensity": 0, "raman_active": false, "kinetic_energy": "F 84%, Sb 16%", "motion": "bends Sb₂F₁₁ groups"}, {"frequency_cm-1": 129, "symmetry": "Eg", "relative_intensity": null, "raman_active": true, "kinetic_energy": "F 82%, Sb 17%", "motion": "bends Sb₂F₁₁ groups"}, {"frequency_cm-1": 136, "symmetry": "A1g", "relative_intensity": null, "raman_active": true, "kinetic_energy": "F 55%, Sb 45%"}, {"frequency_cm-1": 143, "symmetry": "A2g", "relative_intensity": null, "raman_active": false, "kinetic_energy": "F 90%", "motion": "bends Sb₂F₁₁ groups"}, {"frequency_cm-1": 148, "symmetry": "B2g", "relative_intensity": null, "raman_active": true, "kinetic_energy": "F 52%, Sb 48%", "motion": "stretches Sb–F symmetrically"}, {"frequency_cm-1": 166, "symmetry": "B1u", "relative_intensity": null, "raman_active": false, "kinetic_energy": "F 98%", "motion": "bends Sb₂F₁₁ groups"}, {"frequency_cm-1": 175, "symmetry": "B2u", "relative_intensity": null, "raman_active": false, "kinetic_energy": "F 100%", "motion": "bends Sb₂F₁₁ groups"}, {"frequency_cm-1": 177, "symmetry": "A1u", "relative_intensity": null, "raman_active": false, "kinetic_energy": "F 100%", "motion": "bends Sb₂F₁₁ groups"}, {"frequency_cm-1": 178, "symmetry": "Eg", "relative_intensity": null, "raman_active": true, "kinetic_energy": "F 99%", "motion": "bends Sb₂F₁₁ groups"}, {"frequency_cm-1": 199, "symmetry": "A2u (∥ c)", "relative_intensity": 0, "raman_active": false, "kinetic_energy": "F 100%", "motion": "bends Sb₂F₁₁ groups"}, {"frequency_cm-1": 210, "symmetry": "A2g", "relative_intensity": null, "raman_active": false, "kinetic_energy": "F 99%", "motion": "bends Sb₂F₁₁ groups"}, {"frequency_cm-1": 216, "symmetry": "Eu (⊥ c)", "relative_intensity": 31, "raman_active": false, "kinetic_energy": "F 91%", "motion": "bends Sb₂F₁₁ groups"}, {"frequency_cm-1": 225, "symmetry": "Eu (⊥ c)", "relative_intensity": 66, "raman_active": false, "kinetic_energy": "F 75%, Sb 25%", "motion": "bends Sb₂F₁₁ groups"}, {"frequency_cm-1": 227, "symmetry": "Eg", "relative_intensity": null, "raman_active": true, "kinetic_energy": "F 94%", "motion": "bends Sb₂F₁₁ groups"}, {"frequency_cm-1": 236, "symmetry": "B1g", "relative_intensity": null, "raman_active": true, "kinetic_energy": "F 70%, Sb 30%", "motion": "bends Sb₂F₁₁ groups"}, {"frequency_cm-1": 244, "symmetry": "A2u (∥ c)", "relative_intensity": 1, "raman_active": false, "kinetic_energy": "F 100%", "motion": "bends Sb₂F₁₁ groups"}, {"frequency_cm-1": 256, "symmetry": "Eu (⊥ c)", "relative_intensity": 1, "raman_active": false, "kinetic_energy": "F 89%", "motion": "bends Sb₂F₁₁ groups"}, {"frequency_cm-1": 261, "symmetry": "A2u (∥ c)", "relative_intensity": 21, "raman_active": false, "kinetic_energy": "F 74%, Sb 26%", "motion": "bends Sb₂F₁₁ groups"}, {"frequency_cm-1": 266, "symmetry": "B1u", "relative_intensity": null, "raman_active": false, "kinetic_energy": "F 92%", "motion": "bends Sb₂F₁₁ groups"}, {"frequency_cm-1": 269, "symmetry": "B2g", "relative_intensity": null, "raman_active": true, "kinetic_energy": "F 89%", "motion": "bends Sb₂F₁₁ groups"}, {"frequency_cm-1": 279, "symmetry": "A1g", "relative_intensity": null, "raman_active": true, "kinetic_energy": "F 82%, Sb 18%", "motion": "bends Sb₂F₁₁ groups"}, {"frequency_cm-1": 281, "symmetry": "Eg", "relative_intensity": null, "raman_active": true, "kinetic_energy": "F 83%, Sb 17%", "motion": "bends Sb₂F₁₁ groups"}, {"frequency_cm-1": 283, "symmetry": "B1u", "relative_intensity": null, "raman_active": false, "kinetic_energy": "F 87%", "motion": "bends Sb₂F₁₁ groups"}, {"frequency_cm-1": 283, "symmetry": "Eu (⊥ c)", "relative_intensity": 12, "raman_active": false, "kinetic_energy": "F 94%", "motion": "bends Sb₂F₁₁ groups"}, {"frequency_cm-1": 284, "symmetry": "B1g", "relative_intensity": null, "raman_active": true, "kinetic_energy": "F 99%", "motion": "bends Sb₂F₁₁ groups"}, {"frequency_cm-1": 285, "symmetry": "A1g", "relative_intensity": null, "raman_active": true, "kinetic_energy": "F 74%, Sb 26%", "motion": "bends Sb₂F₁₁ groups"}, {"frequency_cm-1": 292, "symmetry": "B2g", "relative_intensity": null, "raman_active": true, "kinetic_energy": "F 75%, Sb 25%", "motion": "bends Sb₂F₁₁ groups"}, {"frequency_cm-1": 294, "symmetry": "A2g", "relative_intensity": null, "raman_active": false, "kinetic_energy": "F 86%", "motion": "bends Sb₂F₁₁ groups"}, {"frequency_cm-1": 297, "symmetry": "Eu (⊥ c)", "relative_intensity": 0, "raman_active": false, "kinetic_energy": "F 96%", "motion": "bends Sb₂F₁₁ groups"}, {"frequency_cm-1": 446, "symmetry": "Eu (⊥ c)", "relative_intensity": 43, "raman_active": false, "kinetic_energy": "F 99%", "motion": "stretches Sb–F antisymmetrically"}, {"frequency_cm-1": 551, "symmetry": "B2u", "relative_intensity": null, "raman_active": false, "kinetic_energy": "F 100%", "motion": "stretches Sb–F antisymmetrically"}, {"frequency_cm-1": 563, "symmetry": "Eg", "relative_intensity": null, "raman_active": true, "kinetic_energy": "F 100%", "motion": "stretches Sb–F antisymmetrically"}, {"frequency_cm-1": 603, "symmetry": "A1u", "relative_intensity": null, "raman_active": false, "kinetic_energy": "F 100%", "motion": "stretches Sb–F antisymmetrically"}, {"frequency_cm-1": 605, "symmetry": "B2g", "relative_intensity": null, "raman_active": true, "kinetic_energy": "F 99%", "motion": "stretches Sb–F"}, {"frequency_cm-1": 613, "symmetry": "Eu (⊥ c)", "relative_intensity": 32, "raman_active": false, "kinetic_energy": "F 97%", "motion": "stretches Sb–F"}, {"frequency_cm-1": 619, "symmetry": "A1g", "relative_intensity": null, "raman_active": true, "kinetic_energy": "F 99%", "motion": "stretches Sb–F"}, {"frequency_cm-1": 648, "symmetry": "B1g", "relative_intensity": null, "raman_active": true, "kinetic_energy": "F 79%, Sb 21%", "motion": "stretches Sb–F antisymmetrically"}, {"frequency_cm-1": 649, "symmetry": "A2u (∥ c)", "relative_intensity": 85, "raman_active": false, "kinetic_energy": "F 77%, Sb 23%", "motion": "stretches Sb–F antisymmetrically"}, {"frequency_cm-1": 650, "symmetry": "A2g", "relative_intensity": null, "raman_active": false, "kinetic_energy": "F 77%, Sb 23%", "motion": "stretches Sb–F antisymmetrically"}, {"frequency_cm-1": 655, "symmetry": "B1u", "relative_intensity": null, "raman_active": false, "kinetic_energy": "F 78%, Sb 22%", "motion": "stretches Sb–F antisymmetrically"}, {"frequency_cm-1": 655, "symmetry": "Eu (⊥ c)", "relative_intensity": 100, "raman_active": false, "kinetic_energy": "F 80%, Sb 20%", "motion": "stretches Sb–F antisymmetrically"}, {"frequency_cm-1": 657, "symmetry": "Eg", "relative_intensity": null, "raman_active": true, "kinetic_energy": "F 78%, Sb 22%", "motion": "stretches Sb–F antisymmetrically"}, {"frequency_cm-1": 692, "symmetry": "A1g", "relative_intensity": null, "raman_active": true, "kinetic_energy": "F 89%", "motion": "stretches Sb–F"}, {"frequency_cm-1": 697, "symmetry": "Eu (⊥ c)", "relative_intensity": 20, "raman_active": false, "kinetic_energy": "F 89%", "motion": "stretches Sb–F"}, {"frequency_cm-1": 711, "symmetry": "B2g", "relative_intensity": null, "raman_active": true, "kinetic_energy": "F 86%", "motion": "stretches Sb–F"}]}, "ground_state": {"method": "r²SCAN", "program": "dft", "energy_above_hull_meV_per_atom": 18, "magnetic_order": "none"}, "notes_on_the_results": {"notes": ["The second strongest line, at 649 cm⁻¹, is 85% as strong as the strongest, so a small error could make them change places.", "The Born charges, as means over directions and each element's atoms, are 1.40 for Ag, 4.21 for Sb and −0.89 for F. A line's dipole needn't follow from the mean Born charges, since their principal values run from −2.74 to −0.51 for F.", "The lowest vibration at Γ, at 27i cm⁻¹, is too near zero to tell whether the crystal would distort."]}, "run_times": {"this_property": ["r²SCAN DFPT Γ-point phonons, permittivity and Born charges with their ground state (28 atoms, 45 k-points, further k-points of its own for the field's response): 89 s on 16 vCPUs (AMD EPYC)."]}}